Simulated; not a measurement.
{"formula": "Fe31Si12", "space_group": "P321", "property": "electric field gradients and quadrupole couplings", "method": {"name": "r²SCAN", "program": "dft", "known_error": "In our tests on 74 crystals, none a known magnet or with a U, 83 quadrupole couplings lay typically 10% from the measured ones, but small ones can be far off, and in four salts with nearly degenerate d orbitals Fe's Mössbauer splittings were mostly 1.6 to 3 times too large."}, "notes": ["The gradients are for atoms at rest. Vzz is the tensor's principal value of largest size. A site's number counts its element's sites in the structure's order.", "The gradients are those of the magnetic state, whose order, uneven filling of the orbitals or slight distortion can give a site a gradient or an asymmetry that the structure's symmetry forbids. Where it makes a site's atoms differ, the largest is given.", "The remaining notes are on the crystal's structure and ground state.", "r²SCAN puts the magnetic metals Cr, Fe and Co too low in energy beside many of their compounds, so one that has been made can seem unstable, most of all where that element is among its competing phases.", "r²SCAN can give a metal moments that are too large, or that the real one lacks, and can choose the wrong order."], "caution": "Some of these results are doubtful; see the notes after them.", "values": {"sites": {"Fe1": {"Vzz_1e21_V_per_m2": 3.21, "asymmetry": 0.0, "Vzz_axis": "along c (towards a neighbouring Si)"}, "Fe2": {"Vzz_1e21_V_per_m2": 2.28, "asymmetry": 0.0, "Vzz_axis": "along c (along its bonds to Fe and Si)"}, "Fe3": {"Vzz_1e21_V_per_m2": 3.77, "asymmetry": 0.0, "Vzz_axis": "along c (towards a neighbouring Si)"}, "Fe4": {"Vzz_1e21_V_per_m2": 2.01, "asymmetry": 0.0, "Vzz_axis": "along c (towards a neighbouring Si)"}, "Fe5": {"Vzz_1e21_V_per_m2": 1.52, "asymmetry": 0.5, "Vzz_axis": "at 57° to its shortest bond (to Si)"}, "Fe6": {"Vzz_1e21_V_per_m2": 1.23, "asymmetry": 0.87, "Vzz_axis": "at 35° to its shortest bond (to Si)"}, "Fe7": {"Vzz_1e21_V_per_m2": 4.85, "asymmetry": 0.28, "Vzz_axis": "at 68° to its shortest bond (to Fe)"}, "Fe8": {"Vzz_1e21_V_per_m2": -4.29, "asymmetry": 0.97}, "Si1": {"Vzz_1e21_V_per_m2": 2.0, "asymmetry": 0.0}, "Si2": {"Vzz_1e21_V_per_m2": 1.72, "asymmetry": 0.0}, "Si3": {"Vzz_1e21_V_per_m2": 3.19, "asymmetry": 0.0}, "Si4": {"Vzz_1e21_V_per_m2": -0.84, "asymmetry": 0.2}, "Si5": {"Vzz_1e21_V_per_m2": 1.49, "asymmetry": 0.77}}}, "structure": {"cell": {"a": 6.846, "c": 12.341}, "sites": [["Fe", "1a", 0, 0, 0], ["Fe", "2c", 0, 0, 0.3981], ["Fe", "2d", "1/3", "2/3", 0.0674], ["Fe", "2d", "1/3", "2/3", 0.5651], ["Fe", "6g", 0.0204, 0.35, 0.1934], ["Fe", "6g", 0.0225, 0.6966, 0.6974], ["Fe", "6g", 0.0309, 0.683, 0.8988], ["Fe", "6g", 0.0444, 0.3918, 0.3982], ["Si", "2c", 0, 0, 0.2025], ["Si", "2d", "1/3", "2/3", 0.2691], ["Si", "2d", "1/3", "2/3", 0.7662], ["Si", "3e", 0.3503, 0, 0], ["Si", "3f", 0.6829, 0, 0.5]], "relaxed_in": "r²SCAN", "starting_structure": "a guess, made by putting other elements into another crystal's structure, and relaxing or resizing it with learned potentials"}, "ground_state": {"method": "r²SCAN", "program": "dft", "energy_above_hull_meV_per_atom": 62, "magnetic_order": "ferromagnetic"}, "notes_on_the_results": {"notes": ["By Löwdin's projections, Fe3's d orbitals hold 6.89 electrons, and dxy + dx²−y² − (dxz + dyz)/2 − dz² is +0.04, with z along the axis of Vzz; Fe7's d orbitals hold 6.76 electrons, and dxy + dx²−y² − (dxz + dyz)/2 − dz² is +0.07, with z along the axis of Vzz; Fe8's d orbitals hold 6.76 electrons, and dxy + dx²−y² − (dxz + dyz)/2 − dz² is −0.06, with z along the axis of Vzz. These counts move charge from anions to cations, so they compare only between sites with like neighbours, and to about 0.03 electron. A positive imbalance makes Vzz more positive, but uneven p orbitals, which aren't counted, often outweigh it.", "At Si1, Si2, Si3, Si4 and Si5, a coarser mesh of k-points may change the gradient by up to a quarter, or by 0.04 × 10²¹ V/m² where it is small.", "Where the asymmetry is near 1, Vzz's sign and axis say little."]}, "run_times": {"this_property": ["r²SCAN single point with electric field gradients, 2 runs (43 atoms, spin-polarised): 10 min (243 k-points) and 11 min (144 k-points) on 16 vCPUs (Intel Xeon).", "r²SCAN single point (43 atoms, 256 k-points, spin-polarised): 9.8 min on 16 vCPUs (Intel Xeon).", "Together these used 8.1 vCPU-hours."]}}